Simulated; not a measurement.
{"formula": "RhIr3Ge4", "space_group": "Pm", "property": "Bader charges", "method": {"name": "r²SCAN, with Bader's analysis of the density", "program": "our DFT code", "known_error": "In our tests on over 100 crystals, our DFT code's and VASP's mean charges of an element differed by 0.01 e in the median, and by about 0.3 e at most, in perchlorates, where our DFT code's match a calculation with all the electrons."}, "notes": ["A Bader charge is not an oxidation state: in a salt it's usually smaller, and in an alloy it also counts how the atoms share the space.", "Our own script averages the atoms' charges, and gives any maximum of the density on a bond between two like atoms of a non-metal or metalloid to those atoms.", "Electrons between the atoms, as in an electride, count as an atom's unless the density has a maximum there.", "The values leave out spin–orbit coupling."], "values": {"mean_charges_e": {"Rh": -0.36, "Ir": -0.64, "Ge": 0.57}, "mean_basin_volumes_Å3": {"Rh": 16.4, "Ir": 18.6, "Ge": 13.0}}, "structure": {"cell": {"a": 5.589, "b": 3.527, "c": 6.298, "beta": 89.98}, "sites": [["Rh", "1a", 0, 0, 0], ["Ir", "1a", 0.4996, 0, 0.0846], ["Ir", "1b", 0.0054, 0.5, 0.5826], ["Ir", "1b", 0.505, 0.5, 0.5008], ["Ge", "1a", 0.31, 0, 0.7178], ["Ge", "1a", 0.8083, 0, 0.3675], ["Ge", "1b", 0.1983, 0.5, 0.214], ["Ge", "1b", 0.6953, 0.5, 0.8682]], "relaxed_in": "r²SCAN", "starting_structure": "a calculated one from the Open Quantum Materials Database"}, "ground_state": {"method": "r²SCAN", "program": "our DFT code", "energy_above_hull_meV_per_atom": 0, "magnetic_order": "none"}, "run_times": {"this_property": ["Our DFT code, r²SCAN single point with Bader charges (8 atoms, 672 k-points): 23 s on 16 vCPUs (AMD EPYC)."]}}